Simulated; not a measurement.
{"material": "amorphous Ta₀.₇Ho₀.₃O₂.₂ on GaN", "family": "amorphous insulators on GaN and silicon carbide", "design": {"channel": "GaN", "host": "Ta", "guest": "Ho", "share": 0.3, "nitrogen": 0}, "what": "one cell of amorphous Ta₀.₇Ho₀.₃O₂.₂", "formula": "Ho9Ta21O66", "method": "Quenched from the melt with the learned potential PET-MAD, which also gave the vibrations, and relaxed with its cell in r²SCAN (our DFT code). The gap with vibrations is from one snapshot, so its difference from the gap at rest is noisy. A gap is at Γ. It passes over one filled level for every 20 anions, and up to as many empty ones that are spread over fewer than ten atoms. The optical permittivity is from r²SCAN in VASP.", "check_against_measurements": {"summary": "Barriers for holes were compared with 18 photoemission values from three groups, mostly of simple oxides on GaN. A change of insulator within one group's values was 0.63 eV off, against 1.03 eV for predicting no change, but among the metal oxides alone it was hardly better than predicting no change. Barriers for electrons failed the same check (1.6 eV off, no better than no change), and oxynitrides, the interface's own dipole and the other properties are unchecked.", "properties": {"barrier for holes": {"bar": "missed, with an error in a change of 0.63 eV, where 0.5 was allowed and predicting no change gives 1.03", "least_change_taken_as_resolved": "0.65 eV"}}, "failed": {"barrier for electrons": "an error in a change of 1.63 eV, against a bar of 0.50 and 1.60 for predicting no change"}}, "known_limit": "Against 12 measured cases on GaN and SiC, ten of this method's conduction edges were within about 0.8 eV, as often high as low. MgO's was about 3 eV too low, and that of an oxide of Al and Ti 1.5 eV too high. So a change in the barrier for electrons between insulators was no better than predicting none. Where our DFT code holds a lanthanide's 4f shell in the core, it uses pslibrary's PAW files with an added f projector. That projector was set by agreement with VASP, so a repeat in VASP isn't wholly independent.", "caveats": ["The learned potential treated Ho as Y. DFT has Ho with its 4f shell in the core, so the edges leave out any 4f levels.", "By our own rule, a cell is partly crystallised if its cations' strongest Bragg peak is over half a perfect crystal's. Glassy ones have 0.15 to 0.4 of it, and some lie between.", "The hybrid's gaps of these glasses can miss those of real films by about 2 eV either way. Silica's is 9.9 eV against a measured 8.9 (Afanas'ev and Stesmans, 2000), and MgO's barriers on GaN are 2.3 eV for holes and 0.1 for electrons, against a measured 1.2 and 2.8 (Supardan and colleagues, 2019)."], "quench_ps": 13.8, "partly_crystallised": false, "density_g_cm3": 7.721, "optical_permittivity_zz": 3.866, "gap_ev": {"r2scan": 4.191, "hse06": 5.278, "dielectric_dependent_pbe0": 6.132, "dielectric_dependent_pbe0_with_vibrations": 5.791}, "cations": {"Ho": {"anions_around": 7.111, "median_bond_angstrom": 2.285}, "Ta": {"anions_around": 5.762, "median_bond_angstrom": 1.972}}, "largest_force_left_ev_angstrom": 0.08, "structure_from_learned_potential": {"lattice_angstrom": [[11.292, 0.0, 0.0], [0.0, 11.292, 0.0], [0.0, 0.0, 11.292]], "sites_fractional": [["O", 0.5271, 0.3847, 0.1424], ["Ta", 0.2985, 0.597, 0.3184], ["O", 0.3682, 0.4721, 0.6156], ["O", 0.3286, 0.8868, 0.7981], ["Ta", 0.8543, 0.3476, 0.8796], ["Ta", 0.4514, 0.827, 0.2243], ["O", 0.5357, 0.2745, 0.5878], ["O", 0.6416, 0.0876, 0.4631], ["O", 0.7206, 0.3055, 0.4193], ["O", 0.5037, 0.9107, 0.3575], ["Ta", 0.6003, 0.7383, 0.8721], ["O", 0.552, 0.0562, 0.9825], ["Ta", 0.2833, 0.5117, 0.9746], ["O", 0.1695, 0.148, 0.7734], ["O", 0.1001, 0.4036, 0.2008], ["Ho", 0.327, 0.3157, 0.2071], ["Ta", 0.2693, 0.0143, 0.7176], ["O", 0.5458, 0.665, 0.7418], ["Ta", 0.9032, 0.8953, 0.9391], ["O", 0.9345, 0.251, 0.7799], ["O", 0.9523, 0.4606, 0.4671], ["Ho", 0.9802, 0.6118, 0.92], ["O", 0.5568, 0.9174, 0.7991], ["O", 0.4704, 0.7959, 0.966], ["O", 0.5944, 0.7789, 0.1611], ["O", 0.4308, 0.5599, 0.9359], ["O", 0.8493, 0.1467, 0.5357], ["O", 0.2157, 0.9461, 0.3443], ["O", 0.1207, 0.6155, 0.3119], ["O", 0.8676, 0.9948, 0.7864], ["Ho", 0.8157, 0.8006, 0.1926], ["O", 0.6657, 0.5214, 0.2664], ["O", 0.8926, 0.3534, 0.2469], ["O", 0.6833, 0.227, 0.2071], ["O", 0.2861, 0.6859, 0.4539], ["O", 0.711, 0.8922, 0.5836], ["O", 0.2008, 0.6952, 0.6925], ["O", 0.9912, 0.7795, 0.813], ["O", 0.1696, 0.6206, 0.9439], ["Ta", 0.2622, 0.2016, 0.9205], ["Ho", 0.3841, 0.6604, 0.6355], ["Ho", 0.549, 0.5747, 0.1047], ["O", 0.3107, 0.5104, 0.142], ["O", 0.9112, 0.7468, 0.028], ["O", 0.3877, 0.2471, 0.0238], ["Ta", 0.6127, 0.3558, 0.2946], ["O", 0.7793, 0.9678, 0.3148], ["Ta", 0.4261, 0.9631, 0.9428], ["Ta", 0.6606, 0.9304, 0.4233], ["O", 0.7091, 0.7587, 0.3667], ["O", 0.1123, 0.943, 0.6824], ["O", 0.9601, 0.6444, 0.6221], ["O", 0.7349, 0.5818, 0.5387], ["O", 0.2387, 0.1587, 0.274], ["O", 0.6917, 0.3369, 0.8955], ["Ta", 0.1324, 0.8004, 0.3427], ["Ho", 0.83, 0.1617, 0.3298], ["O", 0.0848, 0.1149, 0.4908], ["O", 0.5205, 0.7083, 0.506], ["O", 0.1379, 0.2172, 0.0434], ["Ho", 0.5993, 0.2334, 0.0272], ["O", 0.6719, 0.6283, 0.9712], ["O", 0.022, 0.8538, 0.2375], ["O", 0.267, 0.0368, 0.9866], ["O", 0.0592, 0.8095, 0.4894], ["O", 0.295, 0.2417, 0.5054], ["Ho", 0.1395, 0.0245, 0.144], ["O", 0.6785, 0.1216, 0.7137], ["O", 0.7971, 0.9404, 0.0534], ["O", 0.9884, 0.1427, 0.2091], ["O", 0.2816, 0.7588, 0.2289], ["O", 0.3821, 0.1089, 0.8176], ["O", 0.4646, 0.6438, 0.2832], ["Ta", 0.6207, 0.6212, 0.417], ["O", 0.4018, 0.9434, 0.1224], ["Ta", 0.4165, 0.3598, 0.5094], ["O", 0.8952, 0.6085, 0.2425], ["Ta", 0.9916, 0.2853, 0.1161], ["O", 0.4696, 0.2776, 0.3411], ["O", 0.0349, 0.9722, 0.9908], ["O", 0.8666, 0.2333, 0.0157], ["O", 0.3103, 0.4401, 0.3703], ["Ta", 0.067, 0.7731, 0.6634], ["Ta", 0.7051, 0.9579, 0.7355], ["Ta", 0.9852, 0.4918, 0.3005], ["Ta", 0.8638, 0.5087, 0.6056], ["O", 0.9618, 0.428, 0.9959], ["Ho", 0.9901, 0.1088, 0.6705], ["O", 0.5412, 0.4646, 0.4388], ["O", 0.7505, 0.8161, 0.8347], ["O", 0.2403, 0.3727, 0.89], ["O", 0.7766, 0.3618, 0.6417], ["Ta", 0.2323, 0.1023, 0.4342], ["O", 0.3196, 0.0123, 0.5602], ["Ta", 0.7013, 0.2264, 0.5785], ["O", 0.8829, 0.4994, 0.7843]]}, "structure_after_r2scan": {"lattice_angstrom": [[11.286, 0.285, 0.142], [0.285, 11.432, -0.4], [0.142, -0.4, 10.591]], "sites_fractional": [["O", 0.5403, 0.3359, 0.1313], ["Ta", 0.3178, 0.5916, 0.3173], ["O", 0.3687, 0.4952, 0.6307], ["O", 0.3458, 0.8723, 0.7858], ["Ta", 0.848, 0.3614, 0.8614], ["Ta", 0.4466, 0.8036, 0.18], ["O", 0.5364, 0.2932, 0.6183], ["O", 0.6257, 0.0975, 0.4717], ["O", 0.7279, 0.303, 0.4352], ["O", 0.5182, 0.9015, 0.3089], ["Ta", 0.6257, 0.7389, 0.9285], ["O", 0.4874, 0.1132, 0.0469], ["Ta", 0.2675, 0.4783, 0.9712], ["O", 0.1695, 0.1416, 0.7327], ["O", 0.1147, 0.3895, 0.1847], ["Ho", 0.3501, 0.3061, 0.2086], ["Ta", 0.2793, 0.9995, 0.7076], ["O", 0.5297, 0.6924, 0.8068], ["Ta", 0.8922, 0.9035, 0.9354], ["O", 0.9417, 0.247, 0.7768], ["O", 0.9857, 0.4658, 0.4769], ["Ho", 0.9485, 0.6148, 0.9758], ["O", 0.5525, 0.9623, 0.8234], ["O", 0.546, 0.8759, 0.0361], ["O", 0.5206, 0.6784, 0.0755], ["O", 0.4033, 0.5284, 0.9063], ["O", 0.8432, 0.1397, 0.5451], ["O", 0.2161, 0.9519, 0.3494], ["O", 0.1382, 0.6083, 0.3163], ["O", 0.891, 0.948, 0.7432], ["Ho", 0.8756, 0.7883, 0.2616], ["O", 0.6598, 0.5005, 0.2459], ["O", 0.9059, 0.36, 0.2617], ["O", 0.7147, 0.2085, 0.2125], ["O", 0.2814, 0.7132, 0.4579], ["O", 0.6815, 0.9039, 0.5847], ["O", 0.1737, 0.6908, 0.687], ["O", 0.9884, 0.7664, 0.8499], ["O", 0.1404, 0.5872, 0.9829], ["Ta", 0.238, 0.2195, 0.8834], ["Ho", 0.3774, 0.6813, 0.679], ["Ho", 0.5694, 0.4922, 0.0311], ["O", 0.3318, 0.502, 0.1496], ["O", 0.8528, 0.7969, 0.0623], ["O", 0.3285, 0.3078, 0.0073], ["Ta", 0.6241, 0.3462, 0.2949], ["O", 0.792, 0.9661, 0.3257], ["Ta", 0.4231, 0.9939, 0.9583], ["Ta", 0.6498, 0.9435, 0.4162], ["O", 0.7034, 0.7542, 0.3622], ["O", 0.1247, 0.9305, 0.6819], ["O", 0.9232, 0.6694, 0.6233], ["O", 0.744, 0.5603, 0.5153], ["O", 0.2518, 0.1538, 0.2643], ["O", 0.6835, 0.3549, 0.9152], ["Ta", 0.1588, 0.8023, 0.3589], ["Ho", 0.8535, 0.1583, 0.3428], ["O", 0.0789, 0.1309, 0.4761], ["O", 0.5242, 0.6953, 0.5427], ["O", 0.1036, 0.224, 0.9912], ["Ho", 0.6641, 0.1895, 0.0156], ["O", 0.7184, 0.6039, 0.9629], ["O", 0.0573, 0.8374, 0.224], ["O", 0.2543, 0.0583, 0.9727], ["O", 0.0358, 0.8125, 0.4836], ["O", 0.2995, 0.2526, 0.5156], ["Ho", 0.1523, 0.0066, 0.1406], ["O", 0.6937, 0.1344, 0.741], ["O", 0.7598, 0.0173, 0.9436], ["O", 0.9996, 0.1426, 0.2015], ["O", 0.2901, 0.7426, 0.2176], ["O", 0.3778, 0.1111, 0.8068], ["O", 0.4735, 0.6575, 0.3032], ["Ta", 0.6147, 0.6224, 0.4145], ["O", 0.3409, 0.9123, 0.0986], ["Ta", 0.4191, 0.3713, 0.5237], ["O", 0.9267, 0.6002, 0.2119], ["Ta", 0.9791, 0.2782, 0.1059], ["O", 0.4839, 0.2738, 0.3516], ["O", 0.0158, 0.9776, 0.9999], ["O", 0.8551, 0.2336, 0.0018], ["O", 0.3159, 0.4416, 0.3799], ["Ta", 0.0423, 0.7797, 0.6762], ["Ta", 0.7034, 0.9662, 0.7541], ["Ta", 0.0146, 0.4891, 0.295], ["Ta", 0.8733, 0.5168, 0.6064], ["O", 0.9382, 0.4268, 0.0028], ["Ho", 0.9912, 0.0927, 0.6621], ["O", 0.5433, 0.4647, 0.4407], ["O", 0.7442, 0.8132, 0.8333], ["O", 0.2108, 0.3743, 0.8313], ["O", 0.7775, 0.3728, 0.6717], ["Ta", 0.2363, 0.1173, 0.4343], ["O", 0.3328, 0.0129, 0.5438], ["Ta", 0.6993, 0.2359, 0.5981], ["O", 0.9055, 0.5093, 0.79]]}, "run_times": ["r²SCAN and HSE06 on the channel's crystal in our DFT code (4 atoms): 11 s on 16 vCPUs (Intel Xeon).", "melt, quench and vibrations of the glass with PET-MAD, 6 runs (96 atoms): 1,197 to 1,975 s each on 4 vCPUs (AMD EPYC).", "r²SCAN relaxation of the glass in our DFT code, 6 runs (96 atoms): 202 to 640 s each on 16 vCPUs (AMD EPYC, Intel Xeon).", "levels of the glass in our DFT code, once with HSE06 and twice with dielectric-dependent PBE0, 6 runs (96 atoms): 179 to 404 s each on 16 vCPUs (AMD EPYC, Intel Xeon).", "melt and quench of the insulator on the channel with PET-MAD, 10 runs (273 atoms): 1,028 to 1,624 s each on 16 vCPUs (AMD EPYC).", "r²SCAN relaxation of the stack in our DFT code, 10 runs (363 atoms): 304 to 874 s each on 16 vCPUs (AMD EPYC, Intel Xeon)."]}